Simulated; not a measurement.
{"title": "Electromigration: the electrons' wind on dissolved Ge as it jumps into a vacancy of Nb", "method": "Plane-wave PAW DFT, at 570 eV with a Fermi–Dirac smearing of 0.1 eV and no spin–orbit coupling, in a cell of 64 sites at the cold lattice. r²SCAN relaxed this named jump's ends, from shaken starts, and its path, by a nudged elastic band of five images, and searched its start and top for lower electronic states. Other routes through the crystal weren't searched here. On a spline through that band, and with no further relaxation, 11 images (half of them by symmetry) gave self-consistent Hamiltonians on 5×5×5 k-points, which the program projected on s, p and d orbitals on 2×2×2. The highest energy is that of a parabola through the top three. The wind is from our own script, and not from that program. It sets each Hamiltonian into the infinite crystal, solves for the scattered waves at the Fermi level (broadened by 0.06 eV) to all orders, fills them as a current would with one relaxation time for all, and sums their work on the atom and its yielding neighbours. Between images it interpolates the Hamiltonians by a cubic, and takes more points of that wherever the force peaks. PBEsol, RPBE and LAK take the same path, scaled to each one's own volume of the crystal, and start from the same spin state. This is a jump in the bulk, whereas atoms in a thin line mostly move along its boundaries and faces. LAK's energies aren't given.", "our tests": "From cells of 64 sites to ones of 108 or 125, r²SCAN's K changed by 1 to 11% for the own atoms of Al, Cu and Mo, by 9 µΩ·cm (over half of a value near zero) for Rh's, and by 40% for Ni in NiAl. From about 100 sites to twice as many, it changed by 7% for that jump and by 4% for one of Al in CuAl2. Twice as many images changed it by 2% or less for Mn in Cu and Nb in Al3Nb, by 3 and 12 µΩ·cm (17% and nearly all, of values near zero) for Ir in IrAl and Rh in RhSi, and by 6 to 48% for Co in Cu, Rh, Ir, W and Co2Si, whose electronic state seems to switch on the way. A band of 11 images changed it by at most 5% in five crooked jumps, and twice the broadening raised Mo's by 11%. On unrelaxed jumps in PBEsol, a rough second route through the program's own linear response gave the force at the top within about 15% in Cu and Al and 35% in Mo. The single relaxation time is untested, and matters most where electrons and holes nearly cancel.", "lab check": "This method missed its lab check. Against 14 firmly measured effective charges times resistivities, nearly all in noble or simple metals, the main method had the wrong sign in 1 (sodium, whose cold cell distorted), and erred by a factor of 1.7 on average, with a wrong sign counted as tenfold. Against 14 less certain ones it had the wrong sign in 4, and the factor was 3.3. In transition metals its sign was wrong in 3 of 4. Most measurements include the direct force, and laboratories differ severalfold. We found none for Ru, Mo, Rh, Ir, W or a compound.", "host": {"formula": "Nb", "structure": "bcc", "space group": "Im-3m (229)", "a, b and c in r²SCAN, Å": [3.304, 3.304, 3.304]}, "jump": {"sites": "from the Nb site to another", "length, Å": 2.86, "in units of a, b and c": [0.5, 0.5, 0.5]}, "result": {"about": "K is the current's work over the whole jump, divided by the jump's length, the charge e and the current density. It's negative where the atom is pushed along the electrons' flow, towards the anode, and K over the metal's resistivity is the wind's part of this jump's effective charge Z*. The field's direct force isn't in it. An element's measured Z* combines all the jumps that carry it through the crystal, and a solute's also has the flow of vacancies around it.", "the wind's coefficient K, in µΩ·cm, for a current along the jump": {"r²SCAN": 71, "PBEsol": 71, "RPBE": 74, "LAK": 76}, "K with the Fermi level 0.05 eV lower and higher, in r²SCAN": [65, 78], "direction": "As calculated, with the current along the jump, the wind pushes it against the electrons' flow in each method, and their range is 7% of their mean. K's real sign may be the opposite, since this method often had the wrong sign against the few, uncertain measurements in transition metals.", "the size of its mean force at 10 MA/cm², in r²SCAN, eV/µm": 0.071, "the highest energy over the start, with no current, eV": {"r²SCAN": 0.74, "PBEsol": 0.65, "RPBE": 0.56}, "rates": {"about": "The common logarithm of (kT/h) exp(−E/kT), per second, for this jump once the vacancy is there, with the highest energy as E. The prefactor is assumed, so it may be a power of ten or two off. In our tests, larger cells changed such barriers by up to 7%, or by up to about 2.5 powers of ten at 105 °C.", "105 °C": {"r²SCAN": 3.0, "PBEsol": 4.2, "RPBE": 5.4}, "400 °C": {"r²SCAN": 7.6, "PBEsol": 8.3, "RPBE": 9.0}}}, "along the path, in r²SCAN": {"the atom's progress along the jump at each image, Å": [0.03, 0.29, 0.56, 0.85, 1.14, 1.43, 1.72, 2.01, 2.3, 2.57, 2.83], "energy at each image, eV": [0.0, 0.09, 0.28, 0.51, 0.68, 0.74, 0.68, 0.51, 0.28, 0.09, 0.0], "K in each stretch between images, µΩ·cm": [166, 129, 68, 20, -9, -9, 20, 69, 128, 166], "its nearest atoms in r²SCAN, Å": {"at the start": ["1 Nb at 2.84", "2 Nb at 2.85", "3 Nb at 2.87", "1 Nb at 2.92", "3 Nb at 3.14", "3 Nb at 3.30"], "at the top": ["6 Nb at 2.75"]}, "the whole defect's resistivity, µΩ·cm per at.%": {"by our script, with Ziman's formula, along the jump": {"at the start": 9.2, "at the middle image": 7.95}, "at the start, as a mean over directions": {"by that formula": 9.46, "by the program's own solver, in r²SCAN": 9.34}}}, "series": ["The electrons' wind on dissolved Ge in conductors for wiring", "The electrons' wind on atoms that jump 2.86 Å into a vacancy of Nb"], "structures, in r²SCAN": {"crystal": {"primitive vectors, Å": [[-1.6522, 1.6522, 1.6522], [1.6522, -1.6522, 1.6522], [1.6522, 1.6522, -1.6522]], "atoms, Å": ["Nb 0 0 0"], "supercell, in primitive vectors": [[4, 0, 0], [0, 4, 0], [0, 0, 4]]}, "the jump's two sites, Å": [[0.0, 0.0, 0.0], [1.6522, 1.6522, 1.6522]], "the atom and its nearest at the start, from its first site": ["Ge 0.016 0.017 0.017", "Nb -1.635 -1.635 1.64", "Nb 1.638 -1.635 -1.638", "Nb -1.639 1.636 -1.64", "Nb 1.636 1.637 -1.71", "Nb -1.711 1.638 1.641", "Nb 1.64 -1.706 1.643", "Nb -1.672 -1.672 -1.67", "Nb 3.149 0.105 0.108", "Nb 0.101 3.15 0.104", "Nb 0.1 0.1 3.158", "Nb -3.283 -0.015 -0.016", "Nb -0.012 -3.282 -0.014", "Nb -0.015 -0.016 -3.287", "Nb 3.266 3.267 0.02", "Nb 0.022 3.267 3.267", "Nb 3.27 0.019 3.27"], "the atom and its nearest at the top, from its first site": ["Ge 0.826 0.826 0.826", "Nb 1.637 -1.671 1.636", "Nb 0.016 3.323 0.017", "Nb 3.326 0.018 0.02", "Nb -1.674 1.634 1.632", "Nb 1.633 1.632 -1.677", "Nb 0.019 0.021 3.329", "Nb -1.587 -1.587 1.592", "Nb 3.239 3.24 0.06", "Nb 1.594 -1.588 -1.588", "Nb 0.058 3.24 3.24", "Nb -1.59 1.592 -1.59", "Nb 3.242 0.06 3.242", "Nb 3.243 3.242 3.236", "Nb -1.591 -1.589 -1.584", "Nb -3.341 0.017 0.015", "Nb 4.993 1.636 1.637", "Nb 1.634 4.994 1.636", "Nb 0.019 -3.342 0.016", "Nb 0.012 0.013 -3.342", "Nb 1.64 1.639 4.995"]}, "run_times": ["r²SCAN relaxation of the perfect crystal (1 atoms): 4 s on 8 vCPUs (AMD EPYC).", "r²SCAN relaxations and nudged elastic band in the DFT code (63 atoms): 2,908 s on 16 vCPUs (AMD EPYC).", "r²SCAN single points along a jump, with their models in local orbitals, in the DFT code (63 atoms): 1,257 s on 16 vCPUs (Intel Xeon 6975P-C).", "PBEsol stresses of the perfect crystal, for its volume, in the DFT code (1 atoms): 7 s on 8 vCPUs (AMD EPYC).", "PBEsol single points along a jump, with their models in local orbitals, in the DFT code (63 atoms): 782 s on 16 vCPUs (Intel Xeon).", "RPBE stresses of the perfect crystal, for its volume, in the DFT code (1 atoms): 7 s on 8 vCPUs (AMD EPYC).", "RPBE single points along a jump, with their models in local orbitals, in the DFT code (63 atoms): 940 s on 16 vCPUs (Intel Xeon).", "LAK stresses of the perfect crystal, for its volume, in the DFT code (1 atoms): 10 s on 8 vCPUs (AMD EPYC).", "LAK single points along a jump, with their models in local orbitals, in the DFT code (63 atoms): 815 s on 16 vCPUs (AMD EPYC).", "r²SCAN residual resistivity in the DFT code (63 atoms): 291 s on 16 vCPUs (Intel Xeon Platinum 8488C)."]}